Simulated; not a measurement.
{"formula": "Rb6CdBr8", "space_group": "Fm-3m", "property": "spin–orbit splittings at the band edges", "method": {"name": "r²SCAN with spin–orbit coupling", "program": "dft", "known_error": "In our tests on 11 semiconductors with no atom heavier than tellurium, r²SCAN's split-off energies were typically 5% under the measured ones (in Carrier and Wei, arXiv:cond-mat/0403409), while its gaps are usually too narrow, and its spin splittings have had only one test against measurement (Sakano et al., arXiv:1205.3005)."}, "notes": ["The bands, and so the gap, were made self-consistent with spin–orbit coupling, with no atom moved.", "The crystal has an inversion, which with time reversal keeps every level twofold, so no band's spins are split.", "The remaining notes are on the crystal's structure and ground state.", "The gap of a halide in r²SCAN+rVV10 is typically 25 to 35% too narrow, by our tests."], "structure": {"cell": {"a": 13.507}, "sites": [["Rb", "24d", 0, 0.25, 0.25], ["Cd", "4a", 0, 0, 0], ["Br", "8c", 0.25, 0.25, 0.25], ["Br", "24e", 0.2091, 0, 0]], "relaxed_in": "r²SCAN+rVV10", "starting_structure": "a calculated one, made by putting other elements into a structure from the Materials Project or the Crystallography Open Database and relaxing it with the learned potential PET-OMat"}, "values": {"r²SCAN_gap_without_the_coupling_eV": 4.04, "r²SCAN_gap_with_the_coupling_eV": 3.94, "valence_top_at": "X", "conduction_bottom_at": "Γ", "valence_spin_splitting_meV": 0, "valence_spin_splitting_coefficient_α_eV_Å": 0, "conduction_spin_splitting_meV": 0, "conduction_spin_splitting_coefficient_α_eV_Å": 0}, "ground_state": {"method": "r²SCAN+rVV10", "program": "dft", "energy_above_hull_meV_per_atom": 37, "magnetic_order": "none"}, "notes_on_the_results": {"notes": ["Without the coupling, the valence edge at X has three levels within 87 meV. With it, the second pair of levels there lies 112 meV lower than the first, and the third 153 meV lower. The closest fit to one threefold level has a split-off energy of 106 meV, with the reverse of the coupling's sign in p orbitals. That doesn't count as a value, since without the coupling another level lies only 21 meV beyond them, and may be among those pairs.", "Without the coupling, the conduction edge isn't a threefold level that lies clear of the other bands, so it gets no split-off energy."]}, "run_times": {"this_property": ["r²SCAN single point, 2 runs (15 atoms): 7 s (16 k-points) and 11 s (4×4×4 k-mesh) on 4 vCPUs (AMD EPYC).", "r²SCAN single point with band energies, 2 runs (15 atoms, 16 k-points): 10 s (bands at 11 k-points) and 14 s (bands at 22 k-points) on 4 vCPUs (AMD EPYC).", "r²SCAN+SOC single point with band energies (15 atoms, 16 k-points, with a search for the band edges over many further k-points): 15 s on 16 vCPUs (AMD EPYC).", "Together these used 6.8 vCPU-minutes."]}}